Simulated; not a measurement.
{"formula": "Pu2C3", "space_group": "I-43d", "property": "electric field gradients and quadrupole couplings", "method": {"name": "r²SCAN", "program": "dft", "known_error": "In our tests on 74 crystals, none a known magnet or with a U, 83 quadrupole couplings lay typically 10% from the measured ones, but small ones can be far off, and in four salts with nearly degenerate d orbitals Fe's Mössbauer splittings were mostly 1.6 to 3 times too large."}, "notes": ["The gradients are for atoms at rest. Vzz is the tensor's principal value of largest size.", "Spin–orbit coupling is left out, which can move the gradients at and beside Pu. In our tests it moved some heavy elements' by next to nothing, and Bi's in Bi₂Se₃ by over half.", "The gradients are those of the magnetic state, whose order, uneven filling of the orbitals or slight distortion can give a site a gradient or an asymmetry that the structure's symmetry forbids. Where it makes a site's atoms differ, the largest is given.", "The remaining notes are on the crystal's structure and ground state.", "A partly filled 5f shell has several states in r²SCAN, and a calculation can end in one that is up to 0.1 eV per atom above the lowest, with another gap and another ranking of the magnetic orders. In our tests, r²SCAN's volumes for metals with moments on plutonium ran from 6% too small to 10% too large.", "The ground state's moments on plutonium are the spins alone, without the orbital moments that spin–orbit coupling brings. The real moments on plutonium, and their order, may be quite different, and in many such metals they vanish.", "DFT can miss strong correlation in the 5f bands of plutonium, so the real states at the Fermi level may be quite different.", "r²SCAN can give a metal moments that are too large, or that the real one lacks, and can choose the wrong order."], "caution": "The crystal's structure or ground state is in some doubt; see the notes after the results.", "values": {"sites": {"Pu": {"Vzz_1e21_V_per_m2": null}, "C": {"Vzz_1e21_V_per_m2": -3.75, "asymmetry": 0.22, "Vzz_axis": "along ⟨100⟩ (towards a neighbouring C)"}}}, "structure": {"cell": {"a": 8.29}, "sites": [["Pu", "16c", 0.0519, 0.0519, 0.0519], ["C", "24d", 0.2937, 0, 0.25]], "relaxed_in": "r²SCAN", "starting_structure": "a measured one from the Crystallography Open Database"}, "ground_state": {"method": "r²SCAN", "program": "dft", "energy_above_hull_meV_per_atom": 0, "magnetic_order": "antiferromagnetic"}, "notes_on_the_results": {"notes": ["In 10²¹ V/m², Vzz comes out as −32.7 (asymmetry 0.00) at Pu. That isn't given as a value, since the f shell may be partly filled, and this calculation can't be relied on for which of its orbitals are filled.", "By Löwdin's projections, C's p orbital along the axis of Vzz holds 1.14 electrons, and the two across it 0.96 each on average. These counts move charge from anions to cations, so they compare only between sites with like neighbours, and to about 0.03 electron. In our tests an imbalance of under 0.2 electron followed the gradient poorly.", "The remaining notes are on the crystal's structure and ground state.", "Its volume ends 6% larger than in the measured structure from which it began, which is beyond the usual error."]}, "run_times": {"this_property": ["r²SCAN single point with electric field gradients, 2 runs (20 atoms, spin-polarised): 75 s (7×7×7 k-mesh) and 1.7 min (9×9×9 k-mesh) on 16 vCPUs (AMD EPYC).", "r²SCAN single point (20 atoms, 7×7×7 k-mesh, spin-polarised): 66 s on 16 vCPUs (AMD EPYC).", "Together these used 65 vCPU-minutes."]}}